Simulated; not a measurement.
{"formula": "Cd2SnSiAs4", "space_group": "I-4", "property": "refractive index and optical absorption", "method": {"name": "r²SCAN+rVV10 by independent particles, moved to HSE06's gap, without excitons, local fields, phonons or spin–orbit coupling", "program": "dft", "known_error": "In our tests on 54 crystals with direct gaps over 1.2 eV, it missed the refractive index measured below the gap by 3% on average, while Abbe numbers were about a quarter too high, and absorption near the edge was often only half the measured."}, "caution": "Some of these results are doubtful; see the notes after them.", "structure": {"cell": {"a": 5.999, "c": 11.454}, "sites": [["Cd", "2a", 0, 0, 0], ["Cd", "2c", 0, 0.5, 0.25], ["Sn", "2b", 0, 0, 0.5], ["Si", "2d", 0, 0.5, 0.75], ["As", "8g", 0.228, 0.2697, 0.6333]], "relaxed_in": "r²SCAN+rVV10", "starting_structure": "a calculated one, made by putting other elements into a structure from the Materials Project or the Crystallography Open Database and relaxing it with the learned potential PET-OMat"}, "values": {"refractive_index_at_long_wavelengths": 3.42, "electronic_permittivity": 11.7, "refractive_index_at_589_nm": 4.35, "refractive_index_at_589_nm_by_polarisation": {"across c": 4.32, "along c": 4.42}, "birefringence_at_long_wavelengths": 0.018, "birefringence_at_589_nm": 0.101, "abbe_number": null, "onset_of_direct_absorption_at_1_per_μm_eV": 1.04, "onset_above_band_gap_eV": 0.12, "onset_of_direct_absorption_at_10_per_μm_eV": 2.07, "direct_absorption_at_589_nm_per_μm": 11, "efficiency_of_an_ideal_solar_cell_0.5_μm_thick_by_direct_absorption_percent": 26.7}, "ground_state": {"method": "r²SCAN+rVV10", "program": "dft", "energy_above_hull_meV_per_atom": 2, "magnetic_order": "none"}, "notes_on_the_results": {"notes": ["Every transition is moved up by 0.34 eV, which makes the least direct gap 0.92 eV, as in HSE06. That is also its band gap.", "The transition across r²SCAN+rVV10's least direct gap, at Γ, is allowed: its Kane energy 2|p|²/m is 4.3 eV, as a mean over polarisations (0.00 across c and 13 along c). Another strong transition lies only 0.10 eV higher, and isn't counted.", "Some polarisation reaches 1 per μm at 0.97 eV, and at 1.07 eV all of them do, a spread of 0.11 eV. By axis, it is first reached at 1.07 eV across c and 0.97 eV along c.", "Up to 8 eV, the mean ε₂, smoothed, has peaks of 14 at 2.5 eV and 16 at 4.3 eV.", "Light of 589 nm lies above the direct gap, so the index there is the real part of a complex one, which we haven't tested and which can change fast with the wavelength. The mean index doesn't rise from 656 nm to 486, where it is 4.06 and 3.91, so it has no Abbe number.", "Sunlight (AM1.5G) offers 52.1 mA/cm² above the band gap of 0.92 eV, of which a film 500 nm thick on a mirror, with no reflection at its front, absorbs 46.3. With only the radiative loss of a perfect absorber with that gap, a film's efficiency would be 26.7%.", "Spin–orbit coupling, which is left out, narrows the least direct gap by 0.09 eV, and may move the onsets by as much.", "The onsets share the error of HSE06's gap. In our tests on 27 semiconductors to which it gave under 1 eV, HSE06 missed the measured gap by 0.2 eV on average.", "The remaining notes are on the crystal's structure and ground state.", "At its size, the gap in r²SCAN+rVV10 is typically 20 to 40% too narrow, by our tests, and can be under half the real one."]}, "run_times": {"this_property": ["HSE06 single point with band energies (8 atoms, 75 k-points, bands at 3 k-points): 59 s on 16 vCPUs (AMD EPYC).", "r²SCAN+rVV10 single point with independent-particle optics, 2 runs (8 atoms, 144 k-points): 26 s (1 k-point for the optics, 13 empty bands) and 4.6 min (38 empty bands) on 4 vCPUs (AMD EPYC).", "Together these used 36 vCPU-minutes."]}}